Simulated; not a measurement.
{"formula": "Mn2RhS4", "space_group": "C2/m", "property": "plasma frequency and Fermi velocity", "method": {"name": "r²SCAN", "program": "The DFT code and BoltzTraP2 26.3.1", "known_error": "In our tests on 28 metals, its plasma frequencies missed the measured ones by 13% in the median and were mostly too high, most of all in the magnets Fe and FeSn, at 1.7 and 2.6 times the measured."}, "notes": ["BoltzTraP2 interpolated the bands from 1796 irreducible k-points. The sums over the Fermi surface are at 300 K, without spin–orbit coupling. The plasma frequency is Drude's, unscreened. All electrons are taken to have one mean free path λ, which isn't calculated. Correlations that make electrons heavier are left out.", "These are the figures of the magnetic order that is given, and can change much with that order.", "The remaining notes are on the crystal's structure and ground state.", "Without a U, r²SCAN can turn an insulating sulfide or selenide with moments into a metal, as r²SCAN did GaV₄S₈ in our tests, though most such metals had no gap in HSE06 either.", "r²SCAN can give a metal moments that are too large, or that the real one lacks, and can choose the wrong order."], "caution": "Some of these results are doubtful; see the notes after them.", "structure": {"cell": {"a": 11.984, "b": 3.579, "c": 6.051, "beta": 115.14}, "sites": [["Mn", "4i", 0.2707, 0, 0.3037], ["Rh", "2a", 0, 0, 0], ["S", "4i", 0.1117, 0, 0.4352], ["S", "4i", 0.3668, 0, 0.016]], "relaxed_in": "r²SCAN", "starting_structure": "a calculated one from the Alexandria database"}, "values": {"plasma_frequency_eV": 1.18, "rms_fermi_velocity_1e5_m_per_s": 2.31, "resistivity_times_mean_free_path_1e-16_ohm_m2": 86.1, "lowest_plasma_frequency_eV": 0.99, "highest_plasma_frequency_eV": 1.31, "resistivity_times_mean_free_path_along_best_axis_1e-16_ohm_m2": 70.6, "resistivity_times_mean_free_path_along_worst_axis_1e-16_ohm_m2": 122}, "ground_state": {"method": "r²SCAN", "program": "dft", "energy_above_hull_meV_per_atom": 75, "magnetic_order": "antiferromagnetic"}, "notes_on_the_results": {"notes": ["The plasma frequency is 1.31 eV at 19° from c, 1.22 along b and 0.99 at 19° from the normal to the bc plane, with a root mean square of 1.18. On their own k-mesh, these sums have 0.17 states per eV and atom at the Fermi level.", "The resistivity times λ is 70.6 × 10⁻¹⁶ Ω m² at 21° from c, 80.2 along b and 122 at 16° from [101], with a harmonic mean of 86.1.", "In this method it has few carriers, whose number rests on a slight overlap of the bands, so these figures are only rough.", "The remaining notes are on the crystal's structure and ground state.", "Another structure of this formula, one built by analogy with a form of Ni₂RhS₄, in space group Imma, lies 45 meV per atom below the crystal."]}, "run_times": {"this_property": ["r²SCAN single point with band energies, 10 runs (14 atoms, 432 k-points, spin-polarised): from 34 s (bands at 119 k-points) to 71 s (bands at 320 k-points) on 16 vCPUs (AMD EPYC), summing to 8.6 min.", "BoltzTraP2, band interpolation and Boltzmann transport, 4 runs (14 atoms, 10 bands): from 3 s (119 irreducible k-points) to 13 s (1,796 irreducible k-points) on 4 vCPUs (AMD EPYC), summing to 24 s.", "Together these used 2.3 vCPU-hours."]}}